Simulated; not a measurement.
{"material": "amorphous Al₅₇Ge₃₁Y₁₂ oxide", "family": "silicate glasses and oxynitrides", "design": {"base": "Al", "second": "Y", "second_percent": 12, "third": "Ge", "third_percent": 31, "fourth": null, "fourth_percent": 0, "nitrogen": 0}, "nominal_atomic_percent": {"Al": 21.47, "Ge": 11.68, "O": 62.34, "Y": 4.52}, "method": "One cell of this glass, which learned potentials quenched from the melt and DFT then relaxed. One cell's values scatter about the glass's. Springs kept the hot anions from pairing. So fast a quench leaves more disorder than a real glass has, and the composition may really crystallise or unmix. VASP then calculated the cells in r²SCAN+rVV10 at one k-point, without spin. A cell counts as relaxed if no force is over 0.15 eV/Å. A learned potential proposes how the ions follow a strain or a field, and directions in which it slides are pinned. That can leave one cell's modulus a fifth too high. The moduli are Voigt's averages, an upper bound. Neighbours are counted within 1.32 times the cation's usual distance to its three nearest anions, and their means are over the cations. The mean bond length averages each kind of bond's median. The formation energy is from the elements' crystals and molecules, whose runs had their own cutoff and k-meshes, with no correction. The electrons' responses are plain r²SCAN's. The spectrum is of independent electrons on a finer mesh, with the empty bands raised by HSE06's shift. Tauc's line is fitted where α is 30,000 to 200,000 per cm, and no gap is given where it ends well below the cells' lowest transitions. The index is at 633 nm, from ε∞ in a finite field, with that spectrum's dispersion.", "check_against_measurements": {"summary": "Against measurements on dense films and bulk glasses of oxides and oxynitrides, this method's mean error, and its root-mean-square error in a change, were: density 1% low and 5% (45 cases); Young's modulus 18% low and 21% (29 cases); index 1% high and 3% (34 cases); dielectric constant κ 3% low and 37% (76 cases); Tauc gap 13% low and 23% (31 cases, and 1 with no value). Over amorphous materials of all sorts, they were 1% high and 2% for 50 bond lengths, and 1% high and 13% for 53 coordination numbers. No formation energy or thermal conductivity was compared.", "properties": {"density": {"bar": "met", "least_change_taken_as_resolved": "12%"}, "Young's modulus": {"bar": "missed, with an error in a change of 21% (23% among films), against a bar of 11% and 64% for predicting no change", "least_change_taken_as_resolved": "26%"}, "refractive index": {"bar": "missed, with an error in a change of 4.1% among films, against a bar of 3.5% and 19% for predicting no change", "least_change_taken_as_resolved": "7%"}, "dielectric constant κ": {"bar": "missed, with an error in a change of 37% (45% among films), against a bar of 15% and 90% for predicting no change", "least_change_taken_as_resolved": "57%"}, "Tauc gap": {"bar": "missed, with an error in a change of 23%, against a bar of 9% and 39% for predicting no change", "least_change_taken_as_resolved": "26%"}, "mean bond length": {"bar": "missed, with an error in a change of 2.7% among films, against a bar of 2% and 22% for predicting no change", "least_change_taken_as_resolved": "4%"}, "mean coordination number": {"bar": "missed, with an error in a change of 13% (15% among films), against a bar of 10% and 69% for predicting no change", "least_change_taken_as_resolved": "17%"}}}, "atoms_in_the_cell": {"Al": 21, "Ge": 11, "O": 61, "Y": 5}, "density_g_per_cm3": 3.955, "youngs_modulus_gpa": 120.407, "mean_coordination": 4.838, "mean_bond_length_angstrom": 1.905, "formation_energy_ev_per_atom": -2.81, "static_dielectric_constant": 9.553, "refractive_index": 1.756, "tauc_gap_ev": 4.666, "bulk_modulus_gpa": 101.77, "shear_modulus_gpa": 46.21, "electronic_dielectric_constant": 3.022, "hse06_gap_between_levels_at_gamma_ev": 4.612, "failures": [], "structure_from_the_learned_potential": {"cubic_cell_side_angstrom": 10.542, "positions_angstrom": {"Al": [[8.995, 2.146, 6.816], [1.28, 7.628, 0.016], [1.08, 6.517, 5.302], [0.224, 8.842, 2.914], [1.876, 9.141, 6.957], [2.31, 6.092, 7.754], [4.486, 5.881, 6.15], [6.09, 0.555, 6.04], [2.791, 3.085, 8.15], [8.073, 3.614, 0.329], [3.904, 2.585, 5.113], [9.493, 1.311, 3.909], [9.758, 9.121, 5.392], [5.144, 3.958, 10.223], [4.822, 6.823, 2.018], [7.27, 5.473, 1.938], [0.716, 4.397, 10.02], [9.88, 9.072, 8.669], [8.854, 6.397, 9.603], [9.389, 5.154, 7.289], [4.873, 9.783, 8.538]], "Ge": [[9.232, 1.138, 10.047], [4.355, 6.922, 9.53], [4.344, 3.996, 2.664], [4.685, 8.688, 4.687], [1.638, 5.976, 2.148], [3.868, 9.7, 0.952], [2.279, 0.073, 9.264], [2.033, 10.433, 4.496], [7.94, 8.859, 0.655], [8.049, 7.499, 3.365], [0.508, 2.399, 1.298]], "O": [[10.281, 7.674, 9.675], [5.08, 5.718, 0.041], [2.731, 3.21, 6.416], [0.902, 9.788, 8.432], [0.921, 5.827, 0.529], [5.29, 2.72, 3.754], [9.128, 8.292, 2.075], [6.187, 10.124, 7.496], [5.587, 5.312, 2.818], [3.107, 9.227, 5.356], [5.305, 7.442, 5.807], [3.238, 9.863, 7.875], [10.057, 2.038, 5.446], [4.392, 3.292, 8.808], [4.153, 5.969, 7.921], [4.234, 7.874, 3.28], [0.982, 5.494, 3.661], [7.347, 3.698, 1.978], [4.344, 7.994, 0.686], [1.33, 7.465, 6.98], [7.685, 7.757, 9.906], [0.196, 7.869, 4.474], [4.722, 3.128, 1.175], [0.126, 2.34, 2.99], [4.886, 1.762, 6.325], [2.745, 5.906, 5.832], [2.562, 7.126, 9.377], [0.848, 10.049, 5.812], [8.255, 6.4, 7.816], [8.381, 3.83, 6.755], [1.874, 4.55, 8.623], [3.345, 5.641, 1.978], [6.771, 7.304, 2.07], [5.809, 10.002, 4.712], [8.226, 5.749, 3.486], [8.273, 5.464, 0.476], [8.094, 8.214, 4.936], [2.175, 9.512, 0.164], [7.865, 1.77, 0.347], [7.863, 1.742, 3.598], [9.881, 3.32, 0.231], [9.95, 5.066, 8.958], [9.673, 10.119, 3.889], [5.33, 8.119, 8.731], [6.854, 9.932, 1.342], [6.794, 3.74, 9.609], [0.1, 5.233, 6.073], [7.421, 1.629, 6.296], [0.132, 0.853, 0.534], [2.584, 1.484, 4.566], [8.905, 9.925, 9.922], [9.144, 9.079, 7.082], [9.441, 1.63, 8.405], [1.548, 10.004, 2.927], [4.325, 0.073, 9.989], [1.766, 3.426, 0.764], [4.305, 0.141, 2.242], [5.604, 4.569, 5.856], [2.035, 1.73, 8.978], [3.143, 3.825, 3.903], [1.284, 7.733, 1.861]], "Y": [[1.16, 3.506, 4.868], [6.286, 1.367, 2.065], [7.1, 8.06, 7.134], [6.198, 3.239, 7.505], [7.212, 3.718, 4.324]]}}, "structure_relaxed_by_dft": {"cubic_cell_side_angstrom": 10.537, "positions_angstrom": {"Al": [[8.999, 2.138, 6.815], [1.276, 7.625, 0.017], [1.072, 6.518, 5.301], [0.227, 8.839, 2.91], [1.869, 9.138, 6.954], [2.304, 6.095, 7.75], [4.476, 5.867, 6.144], [6.094, 0.551, 6.032], [2.799, 3.087, 8.152], [8.083, 3.616, 0.334], [3.909, 2.591, 5.115], [9.489, 1.316, 3.907], [9.748, 9.124, 5.394], [5.155, 3.953, 10.218], [4.826, 6.814, 2.004], [7.28, 5.479, 1.935], [0.716, 4.392, 10.011], [9.87, 9.069, 8.669], [8.852, 6.393, 9.591], [9.384, 5.142, 7.284], [4.868, 9.784, 8.536]], "Ge": [[9.228, 1.136, 10.047], [4.345, 6.918, 9.527], [4.34, 4.006, 2.661], [4.686, 8.674, 4.68], [1.632, 5.964, 2.146], [3.844, 9.688, 0.97], [2.278, 0.073, 9.264], [2.041, 10.43, 4.492], [7.902, 8.842, 0.647], [8.05, 7.513, 3.363], [0.528, 2.392, 1.303]], "O": [[10.271, 7.666, 9.667], [5.079, 5.712, 0.049], [2.749, 3.224, 6.42], [0.895, 9.791, 8.426], [0.921, 5.818, 0.525], [5.285, 2.726, 3.752], [9.124, 8.307, 2.068], [6.178, 10.112, 7.485], [5.597, 5.321, 2.808], [3.104, 9.213, 5.353], [5.306, 7.426, 5.801], [3.233, 9.848, 7.869], [10.06, 2.039, 5.443], [4.4, 3.284, 8.808], [4.148, 5.964, 7.916], [4.229, 7.864, 3.266], [0.978, 5.489, 3.666], [7.355, 3.706, 1.978], [4.329, 7.982, 0.681], [1.319, 7.462, 6.981], [7.674, 7.747, 9.874], [0.189, 7.866, 4.473], [4.731, 3.126, 1.174], [0.126, 2.349, 2.994], [4.898, 1.764, 6.317], [2.739, 5.919, 5.823], [2.549, 7.119, 9.371], [0.845, 10.045, 5.807], [8.251, 6.39, 7.805], [8.375, 3.82, 6.744], [1.874, 4.547, 8.62], [3.346, 5.63, 1.98], [6.774, 7.314, 2.051], [5.8, 10.004, 4.697], [8.23, 5.761, 3.485], [8.284, 5.466, 0.477], [8.082, 8.225, 4.939], [2.155, 9.491, 0.167], [7.862, 1.771, 0.362], [7.855, 1.744, 3.601], [9.888, 3.31, 0.237], [9.942, 5.053, 8.952], [9.671, 10.117, 3.887], [5.322, 8.12, 8.732], [6.808, 9.927, 1.316], [6.806, 3.742, 9.606], [0.105, 5.224, 6.076], [7.436, 1.599, 6.308], [0.134, 0.842, 0.547], [2.591, 1.489, 4.569], [8.897, 9.916, 9.923], [9.136, 9.073, 7.082], [9.45, 1.641, 8.408], [1.548, 10.005, 2.917], [4.292, 0.073, 9.99], [1.784, 3.424, 0.758], [4.28, 0.148, 2.258], [5.609, 4.563, 5.854], [2.029, 1.733, 8.964], [3.148, 3.836, 3.913], [1.282, 7.727, 1.864]], "Y": [[1.168, 3.509, 4.875], [6.27, 1.366, 2.073], [7.088, 8.051, 7.142], [6.209, 3.229, 7.505], [7.208, 3.73, 4.316]]}}, "run_times": ["melt and quench on the learned potential PET-MAD-S 1.6 (with VASP's single points, to correct its pressure), 6 runs (98 to 101 atoms): 3,896 to 9,522 s each on 4 vCPUs (AMD EPYC, Intel Xeon).", "r²SCAN+rVV10 relaxation in VASP, 6 runs (98 to 101 atoms): 420 to 1,017 s each on 16 vCPUs (AMD EPYC).", "r²SCAN response to a field in VASP, 4 runs (98 to 101 atoms): 870 to 1,689 s each on 16 vCPUs (AMD EPYC, Intel Xeon).", "r²SCAN+rVV10 force constants in VASP, 4 runs (98 to 101 atoms): 830 to 1,391 s each on 16 vCPUs (AMD EPYC, Intel Xeon).", "r²SCAN+rVV10 elastic constants in VASP, 6 runs (98 to 101 atoms): 691 to 1,602 s each on 16 vCPUs (AMD EPYC, Intel Xeon).", "HSE06 levels in VASP, 4 runs (98 to 101 atoms): 93 to 238 s each on 16 vCPUs (AMD EPYC, Intel Xeon).", "r²SCAN optical spectrum in VASP, 4 runs (98 to 101 atoms): 280 to 1,113 s each on 16 vCPUs (AMD EPYC, Intel Xeon)."]}